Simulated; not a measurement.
{"formula": "Hf2BBi", "space_group": "R-3m", "property": "orbital make-up of the electronic states", "method": {"name": "r²SCAN, with Löwdin's projections of the states", "program": "our DFT code", "known_error": "In our tests on 61 crystals, our DFT code and VASP agreed within 0.05 eV on a centre and 1 point on a share nine times in ten, but another choice of orbitals often changes a share by 10 to 60% of itself, and typically moves a centre by 0.1 eV, or by 0.3 for an early metal's d and 0.7 for a metal's p."}, "notes": ["Our DFT code projects the states on free atoms' orbitals, made orthogonal by Löwdin's method, and our own script averages over energy, so counts and shares are approximate.", "A shell's centre is the mean energy of the middle 80% of its filled states, over all its element's atoms, and its marks are the means around their 10% and 90% points. Its count includes its share of the bonds, so a formally empty shell has one too.", "Energies are from the Fermi level, and states are counted down to −17 eV. A shell may have gaps between its marks, so its centre is a mean and needn't be a level. Weight in a distant band can pull a mark far out, and the centre too.", "Densities of states are of both spins, and are converged to about 5%, except beside narrow peaks and in dips. Those at the Fermi level are averaged over about 0.1 eV, so beside a steep edge they take in its tail.", "The rest of the states lies in shells that aren't named, such as most elements' outer s, or in no orbital, as between the atoms. Most metals' empty p shells aren't projected on, so their neighbours' counts and shares take in part of that weight.", "These states are calculated without spin–orbit coupling, which would split Bi 6p and Hf 5d."], "caution": "The crystal's structure or ground state is in some doubt; see the notes after the results.", "values": {"filled_shells": {"Hf 5d": {"electrons_per_atom": 2.9, "centre_eV": -2.7, "lower_mark_eV": -6.8, "upper_mark_eV": -0.8}, "B 2p": {"electrons_per_atom": 2.7, "centre_eV": -2.46, "lower_mark_eV": -4.6, "upper_mark_eV": -1.5}, "Bi 6s": {"electrons_per_atom": 1.7, "centre_eV": -11.67, "lower_mark_eV": -13.1, "upper_mark_eV": -7.9}, "Bi 6p": {"electrons_per_atom": 3.5, "centre_eV": -3.38, "lower_mark_eV": -6.0, "upper_mark_eV": -1.1}}, "states_at_the_fermi_level_per_eV_per_atom": 0.57, "mean_states_per_eV_per_atom_in_ranges_from_the_fermi_level": {"−1.5 to 0 eV": 0.32, "−0.3 to 0 eV": 0.39, "0 to 0.3 eV": 0.69, "0 to 1.5 eV": 0.64}, "shares_at_the_fermi_level_percent": {"Hf 5d": 58, "Bi 6p": 27, "B 2p": 8, "Bi 6s": 1, "the rest": 5}, "states_at_the_fermi_level_per_eV_per_atom_of_its_element": {"Hf 5d": 0.67, "B 2p": 0.18, "Bi 6s": 0.028, "Bi 6p": 0.63}}, "structure": {"cell": {"a": 3.532, "c": 21.553}, "sites": [["Hf", "6c", 0, 0, 0.2772], ["B", "3a", 0, 0, 0], ["Bi", "3b", 0, 0, 0.5]], "relaxed_in": "r²SCAN", "starting_structure": "a calculated one from the Alexandria database"}, "ground_state": {"method": "r²SCAN", "program": "our DFT code", "energy_above_hull_meV_per_atom": 47, "magnetic_order": "none"}, "notes_on_the_results": {"notes": ["Within 1.5 eV of the Fermi level the density of states, per eV and atom and averaged over about 0.1 eV, is highest (0.89) at +0.90 eV. It stays above half of that from −0.08 to +1.48 eV. Within 1.5 eV of the Fermi level it is lowest (0.20) at −0.65 eV.", "The remaining notes are on the crystal's structure and ground state.", "The crystal lies 47 meV per atom above another structure of this formula, one from OQMD in space group P6_3/mmc."]}, "run_times": {"this_property": ["Our DFT code, r²SCAN single point with density of states (4 atoms, 12×12×12 k-mesh, 22×22×22 k-mesh for the density of states): 17 s on 16 vCPUs (Intel Xeon)."]}}